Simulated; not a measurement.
{"subject": "A step of wet etching: the Si–Si bond of Si(OH)₃–SiH₃, attacked in water by water, with 4 further water molecules", "context": "The cluster is a free molecule that stands for one site of silicon, with no lattice to hold it. The etchant is met in rinses and every aqueous bath. Clusters and etchants are crossed systematically, so this needn't be a workable etch, and one step's rate isn't a film's etch rate.", "cluster_smiles": "O[Si:1](O)(O)[SiH3:2]", "etchant_smiles": "[OH2:3]", "numbered_atoms": "1 is the centre, 2 leaves it, and 3 or an atom like it attacks. Protons on N, O, S and halogens are free to move, so the names are of the starting forms.", "total_charge": 0, "method": {"search": "A learned potential (OrbMol-v2), with a correction for the solvent that we fitted to DFT, searched at random for the complexes, intermediates and saddles, with protons passing directly or by way of the other molecules. It kept only paths on which the named etchant breaks the named bond, though a water may bind the centre too, and which leave the cluster's other bonds whole. So an attack by another of the molecules, on another bond or on a capping group may be faster. Most of that search ran on a quicker network that we taught to copy the potential, which then refined the lowest. All structures are closed shells, so no path by way of radicals, or of the solid's own electrons and holes, was searched.", "structures_and_vibrations": "B3LYP-D4 in PySCF, in a C-PCM continuum of water with SMD's radii (but at least 2 Å for metals), then converged the lowest candidates, followed each saddle downhill to both its ends by relaxations in short steps, and gave the vibrations, by differences of its forces. Its basis is def2-SVP on H to F, and def2-TZVP on heavier atoms without the main groups' f functions, with diffuse functions on N, chalcogens and halogens. Every structure, vibration and energy here is from DFT or beyond. ", "energies": "Final energies are single points by PySCF, in the def2-TZVPD basis with density fitting, in SMD's continuum of water at 25 °C, with SMD18's radii for Br and I and at least 2 Å for each metal. Elements past Kr have def2's scalar-relativistic core potentials, and there is no other relativity, no spin–orbit coupling and no counterpoise correction. The second continuum is C-PCM, with 1.2 times the van der Waals radii (1.32 Å for H, and at least 2.4 Å for metals) and no surface tensions. The values in a vacuum are on the same structures. There most ions with two or more negative charges don't bind their last electrons, which only the basis holds in. CCSD(T) is a composite estimate of its basis limit in a vacuum, with ωB97M-V's solvation energy added: Hartree–Fock in quadruple zeta, MP2's correlation extrapolated from triple and quadruple zeta (both by PySCF), and Psi4's DLPNO-CCSD(T) less its local MP2 in triple zeta, with its normal cut-offs, but for a tight one on pairs and looser ones on triples. The bases are jun-cc-pV(n+d)Z for H, B to F and Al to Cl, cc-pwCVnZ for the d block, and aug-cc-pwCVnZ less its highest diffuse shell for the heavier p block, with core potentials from Cu on. The d block's outer cores and the heavier p block's d shells are correlated, and other cores are frozen. On 14 small reactions of ours, the local approximation was 0.014 eV (0.6% of their mean size) from canonical CCSD(T) on average, and at most 0.04 eV (3%), and bound every complex a little too weakly.", "charges_and_bond_orders": "Charges, Wiberg's bond orders (both in intrinsic atomic orbitals) and frontier levels are ωB97M-V's in SMD. Atoms are numbered by their lines in that point's own structure, and angles are in degrees.", "free_energies": "A free energy adds to each method's energy the zero-point and thermal terms of a rigid rotor and harmonic oscillator, with Grimme's free-rotor entropy for soft modes, at 1 mol/L. Each state is the lowest arrangement that was found for it, with no symmetry number or entropy of conformers, so values are for one bond. Changes of conformer and of hydrogen bonds, the moves of protons away from an intermediate's centre or within the reactants' and products' complexes, and a metal's uptake of water are all taken to be fast.", "barriers_and_rates": "The barrier is the largest rise in free energy along the path, from the separate reactants, their complex, or any intermediate that is reached before that rise's top. B3LYP-D4, with estimated thermal terms, judges which minima off the path are so reached. But where such a minimum seemed deep enough to raise the barrier, and its way in lay within about 30 kJ/mol of that top, ωB97M-V at 25 °C settles it for all methods. Every method's barrier is along the path that is lowest by ωB97M-V, which needn't be its own lowest. Rates are Eyring's, with no tunnelling or recrossing. The continuum is that of pure water at 25 °C at every temperature, which is a rough stand-in for a hot or concentrated bath, and its own entropy is counted in the energy. Bringing molecules together costs a gas's entropy here, so a barrier from the separate reactants probably grows too fast with temperature, by roughly 15 kJ/mol in 100 K, and these rates give no reliable activation energy."}, "known_errors": "These calculations missed their check against measurements, in every method. On 31 measured rates of molecules in water, ωB97M-V's barriers are 13 kJ/mol (17%) off on average, which is over a hundredfold in rate. It orders 49 of 53 clearly different pairs of molecules' rates rightly, but its differences are about as far off as the measured ones are large. Against 19 etch rates of Si, Ge and their compounds, each taken as one site's barrier, it's 27 kJ/mol (30%) off, and orders only 16 of 21 clear pairs rightly, so it doesn't predict selectivities. Its 22 activation energies are 30 kJ/mol (51%) too low on average. No molecule tested an oxidation, fluoride's attack on Si, or any bond of Si or Ge but Si–O, and nothing tested HfO₂, ZrO₂, a low-k film or any III–V compound but AlN. For Si–Si and Si–H bonds, ωB97M-V's barriers are 4 kJ/mol (5%) off on average against five etch rates of silicon, in baths with no oxidant. In our own tests, three new searches in place of the one, with an earlier and less thorough way of following them up, moved 102 barriers by 4 kJ/mol (6%) on average, 13 of them by over 10, and by at most 26. Converging and vibrating the structures again in a triple-zeta basis on every atom moved 21 smaller cases' barriers by 1.2 kJ/mol (1.4%) on average, and by at most 4. The forces leave out the grid's response. Adding it, on a finer grid, moved 34 structures' free energies by 0.3 kJ/mol on average (0.4% of a typical barrier), and by at most 3.", "separate_reactants": {"about": "The zero of every level is the cluster alone at 1 mol/L, and the etchant together with its waters at 11.1 mol/L, which is pure water's 55.3 shared among such clusters, each in the continuum.", "cluster": {"centre": "Si2", "centre's_charge": 1.56, "centre's_neighbours": [{"atoms": "Si2–Si5", "group": "SiH₃, which leaves", "length_ang": 2.341, "bond_order": 0.9, "charge": 0.3}, {"atoms": "Si2–O1", "group": "OH", "length_ang": 1.649, "bond_order": 0.74, "charge": -0.91, "hydrogen_bonds_accepted": 0, "angle_from_the_leaving_atom": 114}, {"atoms": "Si2–O3", "group": "OH", "length_ang": 1.648, "bond_order": 0.76, "charge": -0.91, "hydrogen_bonds_accepted": 0, "angle_from_the_leaving_atom": 105}, {"atoms": "Si2–O4", "group": "OH", "length_ang": 1.649, "bond_order": 0.74, "charge": -0.91, "hydrogen_bonds_accepted": 0, "angle_from_the_leaving_atom": 114}], "highest_filled_eV": -10.131, "lowest_empty_eV": 0.69}, "etchant_with_its_waters": {"molecules": "5 H₂O", "highest_filled_eV": -11.423, "imaginary_modes_counted_as_real_per_cm": ["6i"]}}, "mechanism": "associative: the centre takes a new group, and the bond breaks afterwards", "lowest_path_found": [{"point": "the reactants' complex", "molecules": "Si₂H₆O₃ + 5 H₂O", "free_energy_at_25_C_kJ_per_mol": {"ωB97M-V": 12.5, "PBE0-D3(BJ)": 8.3, "r²SCAN-D4": 6.4, "LC-ωPBE-D3(BJ)": 14.5, "CCSD(T)": 13.8, "ωB97M-V in C-PCM": 11.9}, "energy_without_thermal_terms_by_ωB97M-V_kJ_per_mol": -45.3, "centre": "Si2", "centre's_charge": 1.52, "centre's_neighbours": [{"atoms": "Si2–Si5", "group": "SiH₃, which leaves", "length_ang": 2.339, "bond_order": 0.92, "charge": 0.32}, {"atoms": "Si2–O1", "group": "OH", "length_ang": 1.656, "bond_order": 0.72, "charge": -0.91, "hydrogen_bonds_accepted": 1, "angle_from_the_leaving_atom": 112}, {"atoms": "Si2–O3", "group": "OH", "length_ang": 1.639, "bond_order": 0.8, "charge": -0.92, "hydrogen_bonds_accepted": 0, "angle_from_the_leaving_atom": 110}, {"atoms": "Si2–O4", "group": "OH", "length_ang": 1.653, "bond_order": 0.74, "charge": -0.91, "hydrogen_bonds_accepted": 1, "angle_from_the_leaving_atom": 107}]}, {"point": "saddle 1", "what": "Between the two ends of its descents, Si2–O9 forms.", "unstable_mode_per_cm": "90i", "that_mode_mostly_changes": ["Si2–O9"], "free_energy_at_25_C_kJ_per_mol": {"ωB97M-V": 52.2, "PBE0-D3(BJ)": 56.9, "r²SCAN-D4": 51.2, "LC-ωPBE-D3(BJ)": 58.1, "CCSD(T)": 58.3, "ωB97M-V in C-PCM": 54.1}, "energy_without_thermal_terms_by_ωB97M-V_kJ_per_mol": -9.3, "note": "By ωB97M-V, with the thermal terms, it lies under a neighbouring minimum, and so is no barrier from that side.", "centre": "Si2", "centre's_charge": 1.52, "centre's_neighbours": [{"atoms": "Si2–Si5", "group": "SiH₃, which leaves", "length_ang": 2.34, "bond_order": 0.9, "charge": 0.3}, {"atoms": "Si2–O1", "group": "OH", "length_ang": 1.683, "bond_order": 0.68, "charge": -0.88, "hydrogen_bonds_accepted": 1, "angle_from_the_leaving_atom": 117}, {"atoms": "Si2–O3", "group": "OH", "length_ang": 1.705, "bond_order": 0.66, "charge": -0.94, "hydrogen_bonds_accepted": 0, "angle_from_the_leaving_atom": 103}, {"atoms": "Si2–O4", "group": "OH", "length_ang": 1.664, "bond_order": 0.73, "charge": -0.91, "hydrogen_bonds_accepted": 0, "angle_from_the_leaving_atom": 120}, {"atoms": "Si2–O9", "group": "OH₂", "length_ang": 2.238, "bond_order": 0.23, "charge": -0.75, "hydrogen_bonds_accepted": 0, "angle_from_the_leaving_atom": 79}]}, {"point": "intermediate 1", "what": "an adduct", "molecules": "Si₂H₈O₄ + 4 H₂O", "free_energy_at_25_C_kJ_per_mol": {"ωB97M-V": 52.4, "PBE0-D3(BJ)": 56.6, "r²SCAN-D4": 51.4, "LC-ωPBE-D3(BJ)": 57.7, "CCSD(T)": 58.5, "ωB97M-V in C-PCM": 54.7}, "energy_without_thermal_terms_by_ωB97M-V_kJ_per_mol": -10.2, "centre": "Si2", "centre's_charge": 1.51, "centre's_neighbours": [{"atoms": "Si2–Si5", "group": "SiH₃, which leaves", "length_ang": 2.342, "bond_order": 0.89, "charge": 0.3}, {"atoms": "Si2–O1", "group": "OH", "length_ang": 1.69, "bond_order": 0.67, "charge": -0.88, "hydrogen_bonds_accepted": 1, "angle_from_the_leaving_atom": 120}, {"atoms": "Si2–O3", "group": "OH", "length_ang": 1.717, "bond_order": 0.66, "charge": -0.94, "hydrogen_bonds_accepted": 0, "angle_from_the_leaving_atom": 95}, {"atoms": "Si2–O4", "group": "OH", "length_ang": 1.675, "bond_order": 0.71, "charge": -0.92, "hydrogen_bonds_accepted": 0, "angle_from_the_leaving_atom": 121}, {"atoms": "Si2–O9", "group": "OH₂", "length_ang": 2.095, "bond_order": 0.28, "charge": -0.74, "hydrogen_bonds_accepted": 0, "angle_from_the_leaving_atom": 82}]}, {"point": "saddle 2", "what": "Between the two ends of its descents, Si2–Si5 breaks, H13 moves from O4 to Si5 and H19 moves from O7 to O10.", "unstable_mode_per_cm": "130i", "that_mode_mostly_changes": ["Si2–Si5"], "free_energy_at_25_C_kJ_per_mol": {"ωB97M-V": 92.8, "PBE0-D3(BJ)": 88.6, "r²SCAN-D4": 84.2, "LC-ωPBE-D3(BJ)": 106.7, "CCSD(T)": 106.3, "ωB97M-V in C-PCM": 98.0}, "energy_without_thermal_terms_by_ωB97M-V_kJ_per_mol": 37.1, "centre": "Si2", "centre's_charge": 1.82, "centre's_neighbours": [{"atoms": "Si2–Si5", "group": "SiH₃, which leaves", "length_ang": 3.077, "bond_order": 0.33, "charge": -0.2}, {"atoms": "Si2–O1", "group": "OH", "length_ang": 1.653, "bond_order": 0.74, "charge": -0.91, "hydrogen_bonds_accepted": 0, "angle_from_the_leaving_atom": 83}, {"atoms": "Si2–O3", "group": "OH", "length_ang": 1.662, "bond_order": 0.7, "charge": -0.87, "hydrogen_bonds_accepted": 1, "angle_from_the_leaving_atom": 83}, {"atoms": "Si2–O4", "group": "OH", "length_ang": 1.664, "bond_order": 0.7, "charge": -0.88, "hydrogen_bonds_accepted": 1, "angle_from_the_leaving_atom": 83}, {"atoms": "Si2–O7", "group": "OH", "length_ang": 1.692, "bond_order": 0.62, "charge": -0.86, "hydrogen_bonds_accepted": 1, "angle_from_the_leaving_atom": 178}], "other_changing_bonds": [{"atoms": "O7–H19", "length_ang": 1.542, "bond_order": 0.17}, {"atoms": "O10–H19", "length_ang": 1.024, "bond_order": 0.66}]}, {"point": "the products' complex", "molecules": "SiH₄O₄ + SiH₄ + 4 H₂O", "free_energy_at_25_C_kJ_per_mol": {"ωB97M-V": -98.6, "PBE0-D3(BJ)": -81.7, "r²SCAN-D4": -96.6, "LC-ωPBE-D3(BJ)": -85.6, "CCSD(T)": -92.7, "ωB97M-V in C-PCM": -97.9}, "energy_without_thermal_terms_by_ωB97M-V_kJ_per_mol": -148.2, "centre": "Si2", "centre's_charge": 1.94, "centre's_neighbours": [{"atoms": "Si2–Si5", "group": "SiH₄, which leaves", "length_ang": 4.183, "bond_order": 0, "charge": 0.58}, {"atoms": "Si2–O1", "group": "OH", "length_ang": 1.622, "bond_order": 0.78, "charge": -0.94, "hydrogen_bonds_accepted": 0}, {"atoms": "Si2–O3", "group": "OH", "length_ang": 1.639, "bond_order": 0.74, "charge": -0.92, "hydrogen_bonds_accepted": 0}, {"atoms": "Si2–O4", "group": "OH", "length_ang": 1.657, "bond_order": 0.69, "charge": -0.89, "hydrogen_bonds_accepted": 1}, {"atoms": "Si2–O7", "group": "OH", "length_ang": 1.624, "bond_order": 0.78, "charge": -0.95, "hydrogen_bonds_accepted": 0}]}], "barrier": {"at_25_C_kJ_per_mol": {"ωB97M-V": 92.8, "PBE0-D3(BJ)": 88.6, "r²SCAN-D4": 84.2, "LC-ωPBE-D3(BJ)": 106.7, "CCSD(T)": 106.3, "ωB97M-V in C-PCM": 98.0}, "range_over_the_methods_kJ_per_mol": 22.5, "that_range_as_percent_of_ωB97M-V's_barrier": 24, "by_ωB97M-V_it_runs": "from the separate reactants to saddle 2", "its_parts_by_ωB97M-V_kJ_per_mol": {"energy_in_a_vacuum": 38.1, "the_continuum": -1.0, "zero_point_energy": 6.2, "thermal_enthalpy": -3.4, "minus_T_times_entropy": 52.9}, "the_same_rise_by_the_structures'_B3LYP-D4_kJ_per_mol": 103.3}, "rates": [{"celsius": 25, "barrier_by_ωB97M-V_kJ_per_mol": 92.8, "log10_of_the_rate_per_second_in_pure_water": {"ωB97M-V": -3.5, "PBE0-D3(BJ)": -2.7, "r²SCAN-D4": -2.0, "LC-ωPBE-D3(BJ)": -5.9, "CCSD(T)": -5.8, "ωB97M-V in C-PCM": -4.4}}, {"celsius": 80, "barrier_by_ωB97M-V_kJ_per_mol": 103.1, "log10_of_the_rate_per_second_in_pure_water": {"ωB97M-V": -2.4, "PBE0-D3(BJ)": -1.8, "r²SCAN-D4": -1.1, "LC-ωPBE-D3(BJ)": -4.4, "CCSD(T)": -4.4, "ωB97M-V in C-PCM": -3.1}}, {"celsius": 160, "barrier_by_ωB97M-V_kJ_per_mol": 118.2, "log10_of_the_rate_per_second_in_pure_water": {"ωB97M-V": -1.3, "PBE0-D3(BJ)": -0.8, "r²SCAN-D4": -0.3, "LC-ωPBE-D3(BJ)": -3.0, "CCSD(T)": -2.9, "ωB97M-V in C-PCM": -1.9}}], "another_path": {"mechanism": "associative: the centre takes a new group, and the bond breaks afterwards", "points": ["the reactants' complex", "saddle 1", "intermediate 1", {"point": "saddle 3", "what": "Between the two ends of its descents, Si2–Si5 breaks and H19 moves from O7 to O10.", "unstable_mode_per_cm": "129i", "that_mode_mostly_changes": ["Si2–Si5"], "free_energy_at_25_C_kJ_per_mol": {"ωB97M-V": 96.1, "PBE0-D3(BJ)": 92.0, "r²SCAN-D4": 87.6, "LC-ωPBE-D3(BJ)": 110.2, "CCSD(T)": 109.7, "ωB97M-V in C-PCM": 101.6}, "energy_without_thermal_terms_by_ωB97M-V_kJ_per_mol": 37.3, "centre": "Si2", "centre's_charge": 1.82, "centre's_neighbours": [{"atoms": "Si2–Si5", "group": "SiH₃, which leaves", "length_ang": 3.085, "bond_order": 0.33, "charge": -0.21}, {"atoms": "Si2–O1", "group": "OH", "length_ang": 1.653, "bond_order": 0.74, "charge": -0.91, "hydrogen_bonds_accepted": 0, "angle_from_the_leaving_atom": 83}, {"atoms": "Si2–O3", "group": "OH", "length_ang": 1.662, "bond_order": 0.7, "charge": -0.87, "hydrogen_bonds_accepted": 1, "angle_from_the_leaving_atom": 83}, {"atoms": "Si2–O4", "group": "OH", "length_ang": 1.662, "bond_order": 0.7, "charge": -0.88, "hydrogen_bonds_accepted": 1, "angle_from_the_leaving_atom": 83}, {"atoms": "Si2–O7", "group": "OH", "length_ang": 1.692, "bond_order": 0.62, "charge": -0.86, "hydrogen_bonds_accepted": 1, "angle_from_the_leaving_atom": 178}], "other_changing_bonds": [{"atoms": "O7–H19", "length_ang": 1.548, "bond_order": 0.17}, {"atoms": "O10–H19", "length_ang": 1.023, "bond_order": 0.66}]}, {"point": "intermediate 2", "what": "an intermediate with the bond broken and a new group on the centre", "molecules": "SiH₄O₄ + SiH₃⁻ + H₃O⁺ + 3 H₂O", "free_energy_at_25_C_kJ_per_mol": {"ωB97M-V": 68.1, "PBE0-D3(BJ)": 63.0, "r²SCAN-D4": 53.5, "LC-ωPBE-D3(BJ)": 83.5, "CCSD(T)": 82.6, "ωB97M-V in C-PCM": 76.3}, "energy_without_thermal_terms_by_ωB97M-V_kJ_per_mol": 13.3, "centre": "Si2", "centre's_charge": 1.95, "centre's_neighbours": [{"atoms": "Si2–Si5", "group": "SiH₃, which leaves", "length_ang": 4.25, "bond_order": 0, "charge": -0.21}, {"atoms": "Si2–O1", "group": "OH", "length_ang": 1.637, "bond_order": 0.76, "charge": -0.91, "hydrogen_bonds_accepted": 0, "angle_from_the_leaving_atom": 110}, {"atoms": "Si2–O3", "group": "OH", "length_ang": 1.618, "bond_order": 0.79, "charge": -0.93, "hydrogen_bonds_accepted": 1, "angle_from_the_leaving_atom": 39}, {"atoms": "Si2–O4", "group": "OH", "length_ang": 1.645, "bond_order": 0.71, "charge": -0.89, "hydrogen_bonds_accepted": 1, "angle_from_the_leaving_atom": 73}, {"atoms": "Si2–O7", "group": "OH", "length_ang": 1.643, "bond_order": 0.72, "charge": -0.88, "hydrogen_bonds_accepted": 1, "angle_from_the_leaving_atom": 141}]}, {"point": "saddle 4", "what": "Between the two ends of its descents, H12 moves from O3 to Si5.", "unstable_mode_per_cm": "332i", "that_mode_mostly_changes": ["Si5–H12", "O3–H12"], "free_energy_at_25_C_kJ_per_mol": {"ωB97M-V": 67.7, "PBE0-D3(BJ)": 61.5, "r²SCAN-D4": 49.8, "LC-ωPBE-D3(BJ)": 81.1, "CCSD(T)": 81.4, "ωB97M-V in C-PCM": 74.5}, "energy_without_thermal_terms_by_ωB97M-V_kJ_per_mol": 22.3, "note": "By ωB97M-V, with the thermal terms, it lies under a neighbouring minimum, and so is no barrier from that side.", "centre": "Si2", "centre's_charge": 1.95, "centre's_neighbours": [{"atoms": "Si2–Si5", "group": "SiH₃, which leaves", "length_ang": 4.133, "bond_order": 0, "charge": -0.14}, {"atoms": "Si2–O1", "group": "OH", "length_ang": 1.64, "bond_order": 0.75, "charge": -0.91, "hydrogen_bonds_accepted": 0, "angle_from_the_leaving_atom": 76}, {"atoms": "Si2–O3", "group": "OH", "length_ang": 1.61, "bond_order": 0.81, "charge": -0.94, "hydrogen_bonds_accepted": 1, "angle_from_the_leaving_atom": 41}, {"atoms": "Si2–O4", "group": "OH", "length_ang": 1.648, "bond_order": 0.71, "charge": -0.88, "hydrogen_bonds_accepted": 1, "angle_from_the_leaving_atom": 144}, {"atoms": "Si2–O7", "group": "OH", "length_ang": 1.65, "bond_order": 0.7, "charge": -0.89, "hydrogen_bonds_accepted": 1, "angle_from_the_leaving_atom": 107}], "other_changing_bonds": [{"atoms": "O3–H12", "length_ang": 1.12, "bond_order": 0.51}, {"atoms": "Si5–H12", "length_ang": 1.987, "bond_order": 0.4}]}, "the products' complex"], "barrier_at_25_C_kJ_per_mol": {"ωB97M-V": 96.1, "PBE0-D3(BJ)": 92.0, "r²SCAN-D4": 87.6, "LC-ωPBE-D3(BJ)": 110.2, "CCSD(T)": 109.7, "ωB97M-V in C-PCM": 101.6}}, "net_reaction": {"about": "That bond's reaction with the neutral reagent, between separate molecules in the continuum with no explicit water, each at 1 mol/L but for water, which is pure. Against eight measured equilibria, ωB97M-V's net reactions are 28 kJ/mol (109%) too favourable for the four in which HF replaces a borate's OH, and 6 (47%) off on average for the rest.", "smiles": "O + O[Si](O)(O)[SiH3] >> O[Si](O)(O)O + [SiH4]", "free_energy_at_25_C_kJ_per_mol": {"ωB97M-V": -129.6, "PBE0-D3(BJ)": -109.9, "r²SCAN-D4": -124.5, "LC-ωPBE-D3(BJ)": -115.9, "CCSD(T)": -125.7, "ωB97M-V in C-PCM": -133.7}, "energy_without_thermal_terms_by_ωB97M-V_kJ_per_mol": -115.5}, "other_saddles_or_held_points": {"about": "These are the structures' own B3LYP-D4 energies, with no thermal terms, above the reactants' complex. None is on the paths above.", "list": [{"between": ["the reactants' complex", "an adduct"], "is_a_saddle": true, "energy_kJ_per_mol": 84.3, "changing_bonds_ang": ["Si–O 1.83", "O–H 1.51", "O–H 1.19", "O–H 1.03", "O–H 1.23", "O–H 1.04", "O–H 1.53"]}, {"between": ["the products' complex", "an adduct"], "is_a_saddle": true, "energy_kJ_per_mol": 101.5, "changing_bonds_ang": ["Si–Si 3.01"]}, {"between": ["intermediate 2", "an adduct"], "is_a_saddle": true, "energy_kJ_per_mol": 101.5, "changing_bonds_ang": ["Si–Si 3.01"]}]}, "starts_in_the_search": 8603, "series": ["Si–SiH₃, with OH or SiH₃ on the centre, in which what changes is the number of SiH₃ groups on the centre", "Si–SiH₃, with H or OH on the centre, in which what changes is the number of OH groups on the centre", "Si–SiH₃, with OH or F on the centre, in which what changes is the number of F groups on the centre", "M(OH)₃–M′H₃, in which what changes is the elements M and M′", "Si(OH)₃ bound to a larger piece of Si or SiGe, in which what changes is the group that leaves", "Si(OH)₃ bound to a substituted Si, in which what changes is the group that leaves", "Si(OH)₃ bound to a dopant, in which what changes is the group that leaves", "Si(OH)₃–SiH₃ with each etchant"], "structures_ang": {"the separate cluster": ["O -1.732 -1.015 0.006", "Si -0.203 -0.495 -0.323", "O 0.936 -1.598 0.124", "O -0.298 -0.325 -1.960", "Si 0.374 1.481 0.791", "H -1.951 -1.254 0.920", "H 0.886 -2.505 -0.220", "H 0.492 -0.037 -2.441", "H 0.319 1.281 2.263", "H -0.574 2.564 0.421", "H 1.750 1.904 0.418"], "the reactants' complex": ["O 0.200 0.455 -1.245", "Si 0.097 1.064 0.291", "O 1.634 1.245 0.831", "O -0.767 0.023 1.242", "Si -1.005 3.127 0.332", "O 2.184 -1.377 -1.822", "O -2.134 -0.331 -2.301", "O 0.614 -2.162 1.965", "O -3.239 -0.684 0.182", "O 2.899 -1.172 0.778", "H -0.652 0.177 -1.686", "H 2.206 0.436 0.868", "H -0.307 -0.809 1.551", "H -1.076 3.672 1.713", "H -2.391 2.963 -0.182", "H -0.299 4.112 -0.530", "H 1.473 -0.702 -1.707", "H 2.797 -0.992 -2.467", "H -2.599 0.388 -2.756", "H -2.645 -0.484 -1.466", "H 0.713 -2.249 2.925", "H 1.511 -1.919 1.632", "H -2.398 -0.484 0.655", "H -3.436 -1.609 0.396", "H 2.796 -1.338 -0.195", "H 3.826 -1.351 0.996"], "saddle 1": ["O 0.917 -0.759 0.774", "Si -0.620 -1.377 1.073", "O -0.275 -2.461 2.343", "O -1.614 -0.371 1.950", "Si -1.536 -2.776 -0.563", "O -1.074 2.704 0.448", "O 0.469 0.269 -2.641", "O 2.334 2.112 -1.836", "O -1.191 0.115 -0.493", "O 1.524 1.902 0.776", "H 1.604 -1.194 1.305", "H 0.165 -3.291 2.109", "H -1.736 -0.661 2.867", "H -1.293 -4.215 -0.261", "H -3.010 -2.584 -0.640", "H -0.970 -2.502 -1.911", "H -0.127 2.565 0.688", "H -1.536 2.812 1.293", "H 0.935 -0.569 -2.780", "H 1.174 0.922 -2.403", "H 2.107 2.133 -0.875", "H 2.126 2.999 -2.165", "H -1.236 1.039 -0.140", "H -0.575 0.157 -1.270", "H 2.106 2.100 1.526", "H 1.331 0.932 0.827"], "intermediate 1": ["O 0.915 -0.732 0.792", "Si -0.645 -1.348 0.994", "O -0.295 -2.557 2.162", "O -1.652 -0.367 1.905", "Si -1.532 -2.827 -0.591", "O -1.045 2.642 0.369", "O 0.461 0.186 -2.620", "O 2.326 2.046 -1.878", "O -1.143 0.061 -0.473", "O 1.562 1.906 0.753", "H 1.588 -1.246 1.265", "H 0.069 -2.261 3.011", "H -1.840 -0.723 2.786", "H -1.312 -4.260 -0.252", "H -3.004 -2.625 -0.714", "H -0.947 -2.595 -1.940", "H -0.097 2.542 0.626", "H -1.520 2.790 1.201", "H 0.930 -0.649 -2.768", "H 1.168 0.847 -2.405", "H 2.117 2.094 -0.914", "H 2.109 2.924 -2.228", "H -1.191 0.999 -0.143", "H -0.534 0.084 -1.264", "H 2.143 2.130 1.495", "H 1.368 0.937 0.834"], "saddle 2": ["O -0.324 1.148 -2.759", "Si -0.323 0.415 -1.277", "O -1.359 0.937 -0.087", "O 0.238 -1.149 -1.191", "Si -2.859 -0.951 -2.357", "O 2.044 -2.283 0.557", "O 1.038 1.194 -0.642", "O 2.480 -0.683 2.669", "O -0.873 1.778 2.480", "O 1.598 1.545 1.835", "H -1.020 0.835 -3.356", "H -2.260 0.591 -0.193", "H -0.396 -1.810 -1.511", "H -2.883 -2.460 -2.519", "H -4.161 -0.765 -1.598", "H -3.325 -0.547 -3.744", "H 1.658 -3.140 0.794", "H 1.392 -1.870 -0.058", "H 1.429 1.407 0.835", "H 1.822 1.229 -1.210", "H 2.341 -1.312 1.907", "H 3.438 -0.665 2.824", "H -1.159 1.530 1.567", "H -1.171 2.692 2.609", "H 0.659 1.681 2.221", "H 1.976 0.650 2.202"], "the products' complex": ["O 0.787 0.816 -1.159", "Si -0.206 1.624 -0.163", "O -0.687 2.924 -1.037", "O -1.506 0.702 0.289", "Si -1.083 -0.138 -3.853", "O 2.364 0.569 2.310", "O 0.479 2.118 1.224", "O -1.459 -1.003 2.457", "O 1.242 -1.764 -0.717", "O 1.073 -1.818 2.008", "H 0.950 -0.158 -1.007", "H -1.231 3.598 -0.605", "H -2.080 0.350 -0.409", "H -0.421 1.149 -4.170", "H -1.992 0.032 -2.694", "H -0.068 -1.175 -3.550", "H 1.970 -0.338 2.284", "H 2.507 0.758 3.250", "H -1.884 -0.574 -5.026", "H -1.530 -0.356 1.717", "H -1.549 -0.474 3.264", "H 1.182 1.555 1.655", "H 0.536 -2.313 -1.089", "H 1.174 -1.879 0.264", "H 1.295 -2.617 2.510", "H 0.135 -1.587 2.249"], "saddle 3": ["O -0.275 0.840 -2.882", "Si -0.350 0.372 -1.299", "O -1.317 1.203 -0.234", "O 0.019 -1.208 -0.939", "Si -3.042 -0.855 -2.174", "O 2.133 -2.209 0.516", "O 1.095 1.083 -0.782", "O 2.501 -0.589 2.626", "O -0.719 2.113 2.294", "O 1.716 1.620 1.652", "H -1.009 0.515 -3.426", "H -2.254 0.962 -0.313", "H -0.687 -1.840 -1.149", "H -3.256 -2.353 -2.047", "H -4.315 -0.371 -1.501", "H -3.450 -0.671 -3.625", "H 1.897 -3.121 0.744", "H 1.369 -1.868 -0.007", "H 1.523 1.411 0.669", "H 1.876 0.925 -1.333", "H 3.448 -0.586 2.837", "H 2.054 0.737 2.080", "H -1.046 1.782 1.422", "H -1.096 1.514 2.957", "H 0.791 1.830 2.041", "H 2.393 -1.236 1.874"], "intermediate 2": ["O -0.109 2.008 -2.845", "Si 0.187 1.245 -1.427", "O -1.146 0.940 -0.562", "O 0.968 -0.185 -1.648", "Si -2.681 -1.824 -0.783", "O 0.804 -2.135 0.292", "O 1.226 2.222 -0.609", "O 1.045 -0.509 2.257", "O -1.046 0.963 2.163", "O 2.779 1.195 1.426", "H -0.836 1.697 -3.406", "H -1.690 0.040 -0.702", "H 1.747 -0.216 -2.226", "H -3.021 -2.541 -2.081", "H -1.846 -2.948 -0.160", "H -3.972 -2.111 -0.029", "H -0.117 -2.451 0.212", "H 0.909 -1.508 -0.462", "H 2.307 1.610 0.666", "H 1.037 3.169 -0.531", "H 0.180 0.049 2.277", "H 0.931 -1.201 1.500", "H -1.164 1.018 1.181", "H -1.852 0.542 2.499", "H 3.578 0.794 1.049", "H 1.783 0.137 1.950"], "saddle 4": ["O -0.061 -0.724 -2.963", "Si 0.354 -0.427 -1.404", "O -0.918 -0.356 -0.418", "O 1.430 -1.603 -0.987", "Si -3.664 0.526 -1.572", "O 3.041 -1.246 1.230", "O 1.190 0.987 -1.259", "O 1.451 0.241 2.591", "O -0.809 -0.874 2.206", "O 1.362 2.341 1.119", "H -0.845 -0.281 -3.325", "H -1.911 -0.035 -0.824", "H 1.174 -2.531 -1.102", "H -4.847 -0.419 -1.442", "H -4.313 1.797 -1.053", "H -3.748 0.806 -3.063", "H 3.227 -2.102 1.648", "H 2.515 -1.453 0.422", "H 1.265 1.936 0.223", "H 1.981 1.122 -1.804", "H 0.521 -0.203 2.497", "H 2.111 -0.369 2.094", "H -0.927 -0.694 1.233", "H -1.545 -0.424 2.649", "H 0.559 2.869 1.254", "H 1.406 1.115 2.050"]}, "run_times": ["search by a learned potential (OrbMol-v2) plus a model of solvation (26 atoms): 661 s on 32 vCPUs (Intel Xeon).", "convergence of saddles, with the descents to their ends, by B3LYP-D4 in C-PCM water, in PySCF, 7 runs (26 atoms): 441 to 967 s each on 8 vCPUs (AMD EPYC).", "relaxation of the lowest candidates by B3LYP-D4 in C-PCM water, in PySCF, 5 runs (26 atoms): 46 to 526 s each on 8 vCPUs (AMD EPYC, Intel Xeon).", "vibrations by B3LYP-D4 in C-PCM water, in PySCF, 8 runs (26 atoms): 526 to 785 s each on 16 vCPUs (AMD EPYC, Intel Xeon).", "def2-TZVPD single points in PySCF, in four functionals in SMD water, and in ωB97M-V also in C-PCM and a vacuum, 16 runs (3 to 26 atoms): 18 to 1,080 s each on 4 vCPUs (AMD EPYC, Intel Xeon).", "search by a learned potential (OrbMol-v2) plus a model of solvation, 2 runs (11 to 15 atoms): 36 to 538 s each on 16 vCPUs (AMD EPYC).", "relaxation of the lowest candidates by B3LYP-D4 in C-PCM water, in PySCF, 5 runs (3 to 15 atoms): 15 to 165 s each on 4 vCPUs (AMD EPYC).", "vibrations by B3LYP-D4 in C-PCM water, in PySCF, 5 runs (3 to 15 atoms): 7 to 242 s each on 4 vCPUs (AMD EPYC).", "search by a learned potential (OrbMol-v2) plus a model of solvation, 3 runs (3 to 9 atoms): 10 to 208 s each on 4 vCPUs (AMD EPYC)."]}